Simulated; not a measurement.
{"formula": "NiTi3S6", "space_group": "R-3", "property": "surface energy and work function", "of": {"face": "(1 0 -1 0)", "termination": "NiTi3S6, with NiTi3S6 at 1.70 Å beneath it as cut"}, "method": {"name": "r²SCAN on a slab", "program": "dft", "known_error": "In our r²SCAN tests on four faces of Fe and Ni, work functions were 0.25 to 1.0 eV too low, and Fe's mean surface energy matched measurement; other magnets' are untested."}, "notes": ["The slab was started in the crystal's magnetic order, and no other was tried at the face.", "The surface stress is rough: in our test on one face of a metal, it went from 0.8 to 1.9 N/m with the mesh and the thickness.", "The moments are sizes, for each element's outermost atoms, however deep those lie. Each is within a sphere whose radius is about 0.4 of its atom's shortest bond, so a change in that bond at the face changes the value by that alone.", "The cut breaks 11.9 Ti–S (2.41 to 2.46 Å) and 4.0 Ni–S (2.40 Å) bonds per nm², for the two new faces together.", "The slab is bare and stoichiometric. A learned potential (PET-OMat) chose its cut and starting positions, from which r²SCAN relaxed it. A reconstruction may have been missed, and no other thickness was tried.", "The remaining notes are on the crystal's structure and ground state.", "Without a U, r²SCAN can turn an insulating sulfide or selenide with moments into a metal, as r²SCAN did GaV₄S₈ in our tests, though most such metals had no gap in HSE06 either.", "r²SCAN can give a metal moments that are too large, or that the real one lacks, and can choose the wrong order."], "values": {"surface_energy_J_per_m2": 0.75, "work_function_eV": 5.09, "tensile_surface_stress_averaged_over_directions_N_per_m": -0.2, "outer_atoms_move_out_from_slab_middle_A": {"S": {"least": 0.08, "greatest": 0.3}, "Ni": -0.5, "Ti": -0.39}, "moment_within_spheres_of_topmost_atoms_μB": {"Ni": 0.7, "Ti": 0.1}, "their_moment_within_spheres_in_the_crystal_μB": {"Ni": 0.94, "Ti": 0.24}}, "structure": {"cell": {"a": 5.902, "c": 17.081}, "sites": [["Ni", "3a", 0, 0, 0], ["Ti", "3b", 0, 0, 0.5], ["Ti", "6c", 0, 0, 0.1715], ["S", "18f", 0.003, 0.3295, 0.0826]], "relaxed_in": "r²SCAN", "starting_structure": "a measured one from the Crystallography Open Database", "slab": {"atoms": 70, "thickness_A": 11.9, "surface_cell": {"a": 5.9, "b": 17.08, "gamma": 90.0}}}, "ground_state": {"method": "r²SCAN", "program": "dft", "energy_above_hull_meV_per_atom": 0, "magnetic_order": "ferrimagnetic"}, "run_times": {"this_property": ["The learned potential PET-OMat, first guess at the structure, which DFT may not use (10 atoms): 10 s on 4 vCPUs (AMD EPYC).", "The learned potential PET-OMat, screening and relaxations of candidate slabs, 3 runs (at most 96 atoms): from 46 s (1 face) to 3.5 min (13 faces) on 16 vCPUs (AMD EPYC), summing to 5.5 min.", "r²SCAN relaxation in a fixed cell, 4 runs (spin-polarised, cell with vacuum, 5 steps): from 31 s (20 atoms, 49 k-points) to 3.9 min (70 atoms, 21 k-points) on 16 vCPUs (AMD EPYC), summing to 8.6 min.", "r²SCAN single point, 8 runs (spin-polarised): from 56 s (20 atoms, 100 k-points, cell with vacuum) to 5.1 min (70 atoms, 40 k-points, cell with vacuum) on 16 vCPUs (AMD EPYC), summing to 19 min.", "Together these used 8.7 vCPU-hours.", "These runs were for 4 cuts of its faces together."]}}